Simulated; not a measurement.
{"formula": "CsCuBr3", "space_group": "C222_1", "property": "surface energy and band edges", "of": {"face": "(0 0 1)", "terminations": ["CsBr, with Br at 0.30 Å beneath it as cut", "Br, with Cu at 1.29 Å beneath it as cut"]}, "method": {"name": "r²SCAN+rVV10 on a slab, with HSE06 for the band edges that are marked so", "program": "dft", "known_error": "Magnets with a gap are untested, and on ten faces of other crystals ionisation energies were on average 0.8 eV too low in r²SCAN and 0.4 eV off in HSE06, and up to 1.7 and 1.1 too low."}, "notes": ["The slab was started in the crystal's magnetic order, and no other was tried at the face.", "The band edges are the crystal's own, and leave out the face's states in the gap, which either side may hold.", "The moments are sizes, for each element's outermost atoms, however deep those lie. Each is within a sphere whose radius is about 0.4 of its atom's shortest bond, so a change in that bond at the face changes the value by that alone.", "The cut breaks 16.7 Cs–Br (3.69 to 3.97 Å) and 6.3 Cu–Br (2.50 to 2.88 Å) bonds per nm², for the two new faces together.", "The slab's two sides differ, so its energy and stress are their means, and any pair of numbers is in the order of the terminations.", "The slab's atoms weren't shaken in DFT, so any distortion that orders the orbitals at the face may have been missed. In our tests with a U on six faces whose ions have a choice of orbitals, shaking lowered two surface energies, by 12 and 23%.", "The slab is bare and stoichiometric. A learned potential (PET-OMat) chose its cut and starting positions, from which r²SCAN+rVV10 relaxed it, with its middle held. A reconstruction may have been missed.", "The remaining notes are on the crystal's structure and ground state.", "Without a U, the gap in r²SCAN+rVV10 of a compound with moments on an open d shell can be several times too narrow.", "r²SCAN+rVV10 can choose the wrong magnetic order, or give one to a crystal that really has none."], "caution": "The crystal's structure or ground state is in some doubt; see the notes after the results.", "structure": {"cell": {"a": 7.546, "b": 12.673, "c": 12.462}, "sites": [["Cs", "4a", -0.0185, 0, 0], ["Cs", "4b", 0, 0.3239, 0.25], ["Cu", "8c", -0.01, 0.343, 0.8772], ["Br", "4a", 0.4899, 0, 0], ["Br", "4b", 0, 0.8097, 0.25], ["Br", "8c", 0.2442, 0.4247, 0.7261], ["Br", "8c", 0.291, 0.2387, 0.4881]], "relaxed_in": "r²SCAN+rVV10", "starting_structure": "a measured one from the Crystallography Open Database", "slab": {"atoms": 80, "thickness_A": 24.9, "surface_cell": {"a": 7.55, "b": 12.67, "gamma": 90.0}}}, "values": {"mean_surface_energy_J_per_m2": 0.29, "ionisation_energy_eV": [5.54, 7.02], "electron_affinity_eV": [4.96, 6.44], "ionisation_energy_hse06_eV": [6.41, 7.72], "electron_affinity_hse06_eV": [4.61, 5.92], "filled_surface_states_above_valence_top_eV": 0.2, "mean_tensile_surface_stress_averaged_over_directions_N_per_m": 0.1, "outer_atoms_move_out_from_slab_middle_A": [{"Cs": -0.17, "Br": -0.1}, {"Br": -0.02}], "moment_within_spheres_of_topmost_atoms_μB": [{"Cu": 0.39}, {"Cu": 0.07}], "their_moment_within_spheres_in_the_crystal_μB": [{"Cu": 0.39}, {"Cu": 0.39}]}, "ground_state": {"method": "r²SCAN+rVV10", "program": "dft", "energy_above_hull_meV_per_atom": 0, "magnetic_order": "antiferromagnetic"}, "notes_on_the_results": {"notes": ["Another cut of this face gives 0.29 J/m².", "The remaining notes are on the crystal's structure and ground state.", "The crystal's relaxation moved far from the starting structure."]}, "run_times": {"this_property": ["The learned potential PET-OMat, first guess at the structure, which DFT may not use (40 atoms): 10 s on 4 vCPUs (Intel Xeon).", "The learned potential PET-OMat, screening and relaxations of candidate slabs, 4 runs: from 78 s (at most 96 atoms, 1 face) to 6.0 min (at most 96 atoms, 7 faces) on 16 vCPUs, summing to 13 min.", "r²SCAN+rVV10 relaxation in a fixed cell, 12 runs (spin-polarised, cell with vacuum): from 47 s (40 atoms, 6 k-points, 5 steps) to 10 min (120 atoms, 6 k-points, 6 steps) on 16 vCPUs, summing to 45 min.", "r²SCAN+rVV10 single point, 22 runs (spin-polarised): from 26 s (40 atoms, 36 k-points) to 4.8 min (120 atoms, 8 k-points, cell with vacuum) on 16 vCPUs, summing to 52 min.", "r²SCAN+rVV10 single point with band energies, 8 runs (spin-polarised): from 32 s (40 atoms, 12 k-points, bands at 1 k-point) to 26 min (120 atoms, 8 k-points, bands at 14 k-points, cell with vacuum) on 16 vCPUs, summing to 75 min.", "HSE06 single point with band energies (40 atoms, 4 k-points, bands at 2 k-points, spin-polarised): 4.0 min on 32 vCPUs (Intel Xeon).", "HSE06 single point, 6 runs (spin-polarised, cell with vacuum): from 8.9 min (80 atoms, 3 k-points) to 22 min (80 atoms, 4 k-points) on 16 vCPUs, summing to 91 min.", "Together these used 76 vCPU-hours.", "These runs were for 6 cuts of its faces together."]}}